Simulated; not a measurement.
{"formula": "Ba4HfO6", "space_group": "R-3c", "property": "Seebeck coefficient against doping and temperature", "of": {"carriers": "holes"}, "method": {"name": "Boltzmann equation at a constant relaxation time, on HSE06's bands with spin–orbit coupling, as our own script fitted them to its levels and r²SCAN's", "program": "The DFT code and BoltzTraP2 26.3.1", "known_error": "In our only tests with gaps over 1 eV in r²SCAN, on three oxides and TiCoSb, whose gaps reach 2.2 eV, it fell short of all 14 measured coefficients, typically by a third."}, "notes": ["BoltzTraP2 interpolated the bands from 52 k-points that symmetry leaves distinct, and misses further points near the edges by about 4 meV.", "Each mass is that of one parabolic band with as many holes and the same conductivity or Seebeck coefficient.", "The values without an axis are for grains of all orientations side by side.", "While one sign of carrier conducts, the coefficient depends on how the relaxation time changes with energy, and not on its length. The second set of values has scattering in proportion to the density of states, which in doped crystals missed measurements by more, nearly always falling short, and sometimes had the wrong sign.", "Doping only moves the Fermi level in the static crystal's bands, which is crude at 10²¹ per cm³. Phonon drag and polarons are left out, and whether the crystal can be so doped or so heated isn't calculated.", "The remaining notes are on the crystal's structure and ground state.", "The gap in r²SCAN is typically 20 to 30% too narrow, by our tests."], "caution": "Some of these results are doubtful; see the notes after them.", "values": {"net_doping_per_cm3": [1e+18, 1e+19, 1e+20, 1e+21], "seebeck_coefficient_microvolt_per_K": {"300 K": [538, 343, 168, 73], "600 K": [676, 478, 287, 129], "900 K": [756, 557, 361, 180]}, "seebeck_coefficient_with_scattering_by_density_of_states_microvolt_per_K": {"300 K": [459, 264, 88, -21], "600 K": [579, 382, 189, 24], "900 K": [659, 461, 264, 80]}, "seebeck_coefficient_by_axis_microvolt_per_K": {"a": {"300 K": [541, 346, 172, 77], "600 K": [686, 488, 297, 143], "900 K": [771, 573, 377, 198]}, "c": {"300 K": [537, 341, 166, 70], "600 K": [670, 472, 281, 121], "900 K": [746, 548, 351, 169]}}, "conductivity_over_relaxation_time_1e18_per_ohm_m_s": {"300 K": [0.019, 0.18, 1.6, 8.7], "600 K": [0.0096, 0.095, 0.89, 6.0], "900 K": [0.0053, 0.053, 0.52, 4.1]}, "conductivity_over_relaxation_time_by_axis_1e18_per_ohm_m_s": {"a": {"300 K": [0.0098, 0.097, 0.85, 4.8], "600 K": [0.0053, 0.052, 0.5, 3.5], "900 K": [0.0031, 0.031, 0.3, 2.5]}, "c": {"300 K": [0.036, 0.36, 3.1, 16], "600 K": [0.018, 0.18, 1.7, 11], "900 K": [0.0097, 0.097, 0.94, 7.3]}}, "fermi_level_below_the_valence_band_top_eV": {"300 K": [-0.1, -0.04, 0.03, 0.15], "600 K": [-0.28, -0.16, -0.04, 0.1], "900 K": [-0.51, -0.33, -0.15, 0.04]}, "conductivity_mass_in_electron_masses": {"300 K": [1.5, 1.5, 1.8, 3.3], "600 K": [2.9, 3.0, 3.2, 4.7], "900 K": [5.3, 5.3, 5.5, 6.9]}, "seebeck_mass_in_electron_masses": {"300 K": [1.4, 1.4, 1.6, 2.5], "600 K": [2.1, 2.1, 2.1, 2.5], "900 K": [2.5, 2.5, 2.6, 2.7]}, "highest_power_factor_over_relaxation_time_1e10_W_per_m_K2_s": {"300 K": 4.8, "600 K": 11, "900 K": 13}, "doping_at_that_power_factor_per_cm3": {"300 K": 6e+20, "600 K": 6e+20, "900 K": 1e+21}, "seebeck_coefficient_at_that_power_factor_microvolt_per_K": {"300 K": 90, "600 K": 164, "900 K": 180}, "with_a_coefficient_of_at_least_100_microvolt_per_K": {"highest_power_factor_over_relaxation_time_1e10_W_per_m_K2_s": {"300 K": 4.8}, "doping_at_that_power_factor_per_cm3": {"300 K": 4e+20}, "seebeck_coefficient_at_that_power_factor_microvolt_per_K": {"300 K": 101}}, "gap_of_these_bands_eV": 4.5}, "structure": {"cell": {"a": 10.391, "c": 12.909}, "sites": [["Ba", "6a", 0, 0, 0.25], ["Ba", "18e", 0.3612, 0, 0.25], ["Hf", "6b", 0, 0, 0], ["O", "36f", 0.0229, 0.1762, 0.4043]], "relaxed_in": "r²SCAN", "starting_structure": "a calculated one from the Alexandria database"}, "ground_state": {"method": "r²SCAN", "program": "dft", "energy_above_hull_meV_per_atom": 58, "magnetic_order": "none"}, "notes_on_the_results": {"notes": ["The bands are r²SCAN's, corrected by a fit to HSE06's own levels at 36 k-points. Near the edges the fit misses a point that is left out of it by about 3 meV, on average.", "The bands have a gap of 4.50 eV, against a gap of 3.51 eV in r²SCAN with spin–orbit coupling.", "Within 0.3 eV of their top, the valence bands have maxima at Γ (one valley), at Γ (one valley, 0.14 eV lower) and at Γ (one valley, 0.26 eV lower).", "The highest power factor is sought among the dopings of 10¹⁷ to 10²¹ per cm³ that give the coefficient the carriers' own sign, and leave the Fermi level within 0.5 eV of the gap. At 900 K it is still rising at one of those limits. At 300 K its coefficient is under 100 μV/K in size, so the carriers' own conduction of heat would leave a poor thermoelectric."]}, "run_times": {"this_property": ["r²SCAN+SOC single point with band energies, 4 runs (22 atoms, 3×3×3 k-mesh): from 12 s (bands at 3 k-points) to 53 s (bands at 57 k-points) on 16 vCPUs (AMD EPYC), summing to 1.7 min.", "Gaussian-process model of a hybrid's correction to the bands, 3 runs: 1 to 2 s each on 4 vCPUs (AMD EPYC), summing to 4 s.", "HSE06+SOC single point with band energies, 5 runs (22 atoms, 3×3×3 k-mesh, bands at 6 k-points, light settings): 5.0 to 6.2 min each on 16 vCPUs (AMD EPYC), summing to 27 min.", "BoltzTraP2, band interpolation and Boltzmann transport (22 atoms, 24 bands, 52 irreducible k-points): 5 s on 4 vCPUs (AMD EPYC).", "BoltzTraP2, band interpolation and search for valleys (22 atoms, 24 bands, 52 irreducible k-points): 2 s on 4 vCPUs (AMD EPYC).", "Together these used 7.6 vCPU-hours."]}}